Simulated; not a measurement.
{"formula": "InAlSb2", "space_group": "P-4m2", "property": "infrared spectrum", "method": {"name": "r²SCAN+rVV10, from the harmonic vibrations at Γ and the Born charges, with the response to a field in r²SCAN", "program": "dft", "known_error": "In our tests of r²SCAN on 200 measured infrared and Raman lines of 41 crystals, half of the frequencies were within 1.6% and nine in ten within 7%, soft ones worst, but no intensity was compared with a measurement."}, "notes": ["By symmetry, the optical modes are A1, seen in Raman spectra alone; and 2B2 + 3E, seen in both Raman and infrared spectra.", "Only a few kinds of bond are examined in naming a mode's motion, so it may also stretch others.", "The lines are at their harmonic, transverse frequencies. Stability away from Γ wasn't calculated. Intensities are areas, averaged over directions and for a mole of the formula as it's written. A relative one has the largest as 100, and is null where symmetry forbids the line. Brackets give the direction of the field that is absorbed. Only the main shares of the kinetic energy are given.", "The values leave out spin–orbit coupling.", "The remaining notes are on the crystal's structure and ground state.", "Without spin–orbit coupling, a narrow gap in r²SCAN+rVV10 of a compound of Sb, Te, Hg or Tl can be too wide as well as too narrow.", "With spin–orbit coupling a gap in r²SCAN+rVV10 is usually too narrow, so it needn't be nearer the real one than the gap without."], "values": {"infrared_active_lines": 5, "strongest_line_cm-1": 299, "its_intensity_km_per_mol": 372, "total_intensity_km_per_mol": 699, "highest_polar_longitudinal_frequency_cm-1": 322, "lines": [{"frequency_cm-1": 52, "symmetry": "E (⊥ c)", "relative_intensity": 1, "raman_active": true, "kinetic_energy": "Sb 65%, In 24%"}, {"frequency_cm-1": 150, "symmetry": "A1", "relative_intensity": null, "raman_active": true, "kinetic_energy": "Sb 100%"}, {"frequency_cm-1": 176, "symmetry": "B2 (∥ c)", "relative_intensity": 21, "raman_active": true, "kinetic_energy": "In 70%, Sb 29%", "motion": "stretches In–Sb"}, {"frequency_cm-1": 178, "symmetry": "E (⊥ c)", "relative_intensity": 28, "raman_active": true, "kinetic_energy": "Sb 54%, In 46%", "motion": "stretches In–Sb"}, {"frequency_cm-1": 299, "symmetry": "E (⊥ c)", "relative_intensity": 100, "raman_active": true, "kinetic_energy": "Al 82%, Sb 18%", "motion": "stretches Al–Sb"}, {"frequency_cm-1": 314, "symmetry": "B2 (∥ c)", "relative_intensity": 37, "raman_active": true, "kinetic_energy": "Al 92%", "motion": "stretches Al–Sb"}]}, "structure": {"cell": {"a": 4.476, "c": 6.34}, "sites": [["In", "1a", 0, 0, 0], ["Al", "1c", 0.5, 0.5, 0.5], ["Sb", "2g", 0, 0.5, 0.2669]], "relaxed_in": "r²SCAN+rVV10", "starting_structure": "a calculated one from the Materials Project"}, "ground_state": {"method": "r²SCAN+rVV10", "program": "dft", "energy_above_hull_meV_per_atom": 8, "magnetic_order": "none"}, "notes_on_the_results": {"notes": ["The Born charges, as means over directions and each element's atoms, are 2.21 for In, 1.86 for Al and −2.03 for Sb.", "The remaining notes are on the crystal's structure and ground state.", "The crystal lies 8 meV per atom above another structure of this formula, one from Alexandria in space group I-42d."]}, "run_times": {"this_property": ["r²SCAN+rVV10 finite-difference Γ-point phonons with their ground state (4 atoms, 245 k-points): 20 s on 16 vCPUs (AMD EPYC).", "r²SCAN DFPT permittivity and Born charges with their ground state (4 atoms, 245 k-points, further k-points of its own for the field's response): 38 s on 4 vCPUs (Intel Xeon).", "Together these used 7.9 vCPU-minutes."]}}